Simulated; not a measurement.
{"fragment": "AlHBr", "formula": "AlHBr", "face": "γ-TiAl(110)", "about": "Part of a network of reactions for the thermal atomic layer deposition of TiAl on itself. The slab was cut from the crystal at rev-vdW-DF2's lattice (a = 2.808, c = 4.064 Å), and is 8.4 Å thick, with its lowest 57% of atoms held and Al outermost. Its indices are those of the usual four-atom cell, whose a is √2 times that one. In rev-vdW-DF2 it had the lowest surface energy, by only 1 to 3%, of 8 endings of 5 low-index faces that aren't polar, each in its smallest cell, at chemical potentials midway between those of the film's equilibria with its two neighbouring solids. In rev-vdW-DF2's tests of this slab with Cl, CO and an adatom, a finer k-mesh than the energies' moved an energy of adsorption by up to 0.02 eV (1.3%), a wider cell (where the site was the same) by 0.02 eV (1.4%), and more held layers by 0.09 eV (6.0%), where the percentages are of those energies' mean size. The film is taken to be this form of the crystal, though it may grow in another, or be amorphous. The clean slab has no moment in rev-vdW-DF2, but r²SCAN+rVV10 has a magnetic state that is 5 meV an atom lower, which isn't used.", "method": "Plane-wave PAW DFT. rev-vdW-DF2 made the structures and vibrations, from starts that learned potentials proposed, and r²SCAN+rVV10, optB88-vdW and RPBE are single points on those structures. optB88-vdW is close kin to rev-vdW-DF2, so their agreement shows little, and RPBE has no dispersion, so it binds large fragments too weakly. A star marks what is adsorbed. Each fragment is alone in its cell on a clean face, where a film that grows is crowded and rough. Energies are electronic, with no zero-point energy unless they say so. The slab is Al48Ti36, with its lowest 48 atoms held, in a cell of 1.37 nm² by 25 Å, with a dipole correction. Its k-mesh is 2×2 shifted for structures and 3×3 for energies, which are extrapolated from a Gaussian smearing of 0.2 eV. Each energy had a search for lower electronic states. rev-vdW-DF2's also tested for a magnet, and the other methods have spin only where it found one. Free molecules and solids were relaxed in rev-vdW-DF2 too, in cells and meshes of their own, and each method has one cutoff for them and the slab. Atoms count as bonded within 1.22 times the sum of their covalent radii plus 0.1 Å, and hollows of different stacking aren't told apart. Wavenumbers are with the slab held still, so by the reduced mass the stretch of a bond to one of its atoms is too low, by up to about half where that atom is much the lighter.", "search": "The learned potential PET-MAD relaxed 40 starts, which were made by docking it at random sites. It then tried 16 changes to the lowest. Another learned potential relaxed 96 more starts. DFT relaxed 5 of the proposed structures.", "known_errors": ["Against 9 binding energies of H, O and small molecules on Ru, Rh and Ir, derived from measurements, the mean absolute error was 0.33 eV (29% of the mean size) in rev-vdW-DF2, 0.49 (43%) in r²SCAN+rVV10, 0.33 (29%) in optB88-vdW and 0.29 (25%) in RPBE. In rev-vdW-DF2, all of them were too strong. RPBE's error is mostly that of NH₃ and two alkanes, which it binds too weakly or not at all. In rev-vdW-DF2, 7 differences between them of over 0.2 eV (0.61 on average) were 25% off, and 100% had the right sign. So rev-vdW-DF2 missed our pass mark (0.2 eV and 25%, with differences under 50% off and 85% right in sign). Trends between faces are barely tested. No measured case had a halogen, a precursor or a large ligand, or was on Mo or a compound.", "In all 26 whole reactions that were checked against tabulated enthalpies (of metal halides, carbonyls and RuO₄), all four methods put the way from the gaseous precursor to the film too far uphill, by a mean 1.6 to 1.9 eV a molecule (47% to 57% of the mean size). Their spread doesn't show this error, and how it's shared among the steps is unknown.", "A random 75 early fragments were searched again, about three times as hard and from another seed. In rev-vdW-DF2 that found a state over 0.1 eV lower (3% of a mean formation energy) in 6 of them, by at most 0.8 eV. The larger ones among them had had about 50 to 65 starts on PET-MAD, where later ones have 112."], "first_starts_that_became_something_else_on_PET-MAD": {"AlBr* + H*": 11, "AlH* + Br*": 2}, "formation_energy_eV": {"reaction": "Al(solid) + HBr(g) → AlHBr*", "rev-vdW-DF2": -2.05, "r²SCAN+rVV10": -2.2, "optB88-vdW": -2.18, "RPBE": -1.71, "range": "0.49 eV, 24% of their mean size (0.15 eV without RPBE)", "signs": "agree"}, "in_rev-vdW-DF2": {"bonded": "Al to 4 Al and 1 Ti; H to 1 Al", "bonds_to_the_slab_Å": {"Al1–Al(s)": [2.58, 2.81, 2.9, 3.13], "Al1–Ti(s)": [2.6], "H3–Al(s)": [1.75]}, "own_bonds_Å": {"Al1–Br2": 2.31, "Al1–H3": 1.79}, "bader_charge_e": -0.8, "bader_charges_e": {"Al1": 0.85, "Br2": -0.77, "H3": -0.88}, "work_function_eV": {"clean": 4.29, "with_it": 4.67}, "d_band_centre_of_the_bonded_atoms_when_clean_eV": 1.13, "largest_move_of_a_slab_atom_Å": 0.26, "wavenumbers_cm-1": "21 36 113 142 228 423 509 1080 1298", "poses_and_their_eV_above_it_on_the_structures_mesh": [["Al to 4 Al and 1 Ti; H to 1 Al", 0.0], ["Al to 4 Al and 1 Ti; Br to 1 Al", 0.07]], "structure_Å": "Al1 0.00 0.00 1.26; Br2 0.89 -0.49 3.33; H3 -1.45 0.92 1.78; Ti(s) 0.18 -0.37 -1.31; Al(s) 2.30 1.03 0.00; Al(s) -2.08 1.07 0.15; Al(s) 2.25 -1.78 -0.01; Al(s) -1.91 -1.76 -0.03"}, "doubts": ["Some of these results are doubtful; see the notes after them."], "notes_on_the_results": {"doubts": ["In DFT 1 of its 5 starts didn't stay whole, and the lowest of those became AlBr* + H*, so this minimum may be a high and short-lived one, whose energy is no guide to how strongly the face binds it."]}, "run_times": ["a search for a fragment's poses with the learned potential PET-MAD (87 atoms): 195 s on 16 vCPUs (Intel Xeon).", "relaxations with a learned potential, and not DFT (87 atoms): 12 s on one shared H100.", "rev-vdW-DF2 relaxation of a slab, 6 runs (84 to 87 atoms): 24 to 230 s each on 16 vCPUs (AMD EPYC, Intel Xeon).", "rev-vdW-DF2 single point on a slab, with a search for lower electronic states, 4 runs (84 to 87 atoms): 22 to 543 s each on 16 vCPUs (AMD EPYC).", "r²SCAN+rVV10 single point on a slab, with a search for lower electronic states, 2 runs (84 to 87 atoms): 85 to 271 s each on 16 vCPUs (AMD EPYC, Intel Xeon).", "optB88-vdW single point on a slab, with a search for lower electronic states, 2 runs (84 to 87 atoms): 35 to 69 s each on 16 vCPUs (AMD EPYC, Intel Xeon).", "RPBE single point on a slab, with a search for lower electronic states, 2 runs (84 to 87 atoms): 26 to 33 s each on 16 vCPUs (AMD EPYC).", "rev-vdW-DF2 force constants of an adsorbate by finite differences in the DFT code (87 atoms): 356 s on 16 vCPUs (Intel Xeon)."]}